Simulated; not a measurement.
{"material": "amorphous In₂O₃ on monolayer WSe₂", "family": "amorphous insulators on monolayer channels", "design": {"channel": "WSe2", "host": "In", "guest": null, "share": 0.2, "nitrogen": 0}, "what": "one periodic stack of amorphous In₂O₃ and monolayer WSe₂, with two interfaces", "formula": "In56W12H8O88Se24", "method": "A stack is periodic, with one perfect trigonal prismatic sheet of 12 formula units between the two faces of a film of the insulator. The film was melted and quenched alone by the learned potential PET-MAD, with every mass set to 25 u, and four hydrogens on each face, which extra anions balance (two H₂O in an oxide). Restraints kept it within 21 Å, the anions apart, and each hydrogen on an anion near its face. That potential, with D3's dispersion, laid the sheet on the film and set the stack's height. Then r²SCAN+rVV10 relaxed its atoms for up to about eight steps at Γ, and r²SCAN at one other k-point lined up the sheet and the film's middle by the potentials at their atoms. The insulator's edges are medians over 6 cells of the glass alone, which PET-MAD quenched and r²SCAN relaxed. They are from PBE0 with 1/ε∞ of exact exchange, in one snapshot of PET-MAD's zero-point and 300 K vibrations. The sheet is cut from the 2H crystal, as r²SCAN+rVV10 relaxes that. Its edges are the free sheet's in HSE06, each moved as spin–orbit coupling moves r²SCAN's. The code is our DFT code, but for the crystal, the spin–orbit shifts and the glass's ε∞, which are VASP's.", "check_against_measurements": {"summary": "This method failed its check, against 20 barriers for holes by photoemission on MoS₂ and WS₂ of one or more layers. A change of insulator was 1.31 eV off (root mean square), where 0.5 was allowed and predicting no change gives 1.28. The values were 1.0 eV off, and the worst, one each of TiO₂ and ZnO, 2.5 eV. Three changes of channel on silica were 0.95 eV off, against 0.57. Six conduction edges by internal photoemission were from 0.4 eV too low to 1.4 eV too high. These figures are from before hydrogen was tethered to the anions in the melt. The channel's gap, which the barrier for electrons subtracts, is unchecked, as are the density, the permittivity and the bonds.", "properties": {}}, "caveats": ["The barriers rest on the dipoles of the film's faces, which the potential and the assumed amount of hydrogen set, and the standard errors leave that out. The potential feels no long-range field, and nothing keeps a film unpolarised. So a stack's barriers are for the film's middle, between faces whose own can differ by 2 eV. An insulator that is grown on a sheet may meet it quite differently, and its screening of the sheet's gap isn't included.", "A stack has a gap if r²SCAN gives it over 0.3 eV at its one k-point. The others are averaged in, and the mean is unsound if they are the majority.", "By our own rule, a cell is partly crystallised if its cations' strongest Bragg peak is over half a perfect crystal's. Glassy ones have 0.15 to 0.4 of it, and some lie between.", "The hybrid's gaps of these glasses can miss those of real films by about 2 eV either way. Silica's is 9.9 eV against a measured 8.9 (Afanas'ev and Stesmans, 2000).", "The quick quench leaves defects in some films, such as molecules of water, or silicon with under four anions."], "this_stack": {"electron_barrier_ev": -2.045, "hole_barrier_ev": 2.636, "r2scan_gap_at_one_k_point_ev": 0.634}, "mean_of_all_stacks": {"electron_barrier_ev": -1.745, "hole_barrier_ev": 2.335, "percent_with_a_gap": 100.0}, "partly_crystallised": false, "strongest_bragg_peak_of_the_cations": 0.43, "closest_pair_across_without_hydrogen": {"atoms": "Se–O", "angstrom": 2.76}, "hydrogens_on_no_anion": 0, "oxygens_with_two_or_more_hydrogens": 0, "quench_ps": 15.6, "structure_from_learned_potential": {"lattice_angstrom": [[11.424, 0.0, 0.0], [-5.712, 9.894, 0.0], [0.0, 0.0, 26.624]], "sites_fractional": [["W", 0.1661, 0.6659, 0.0683], ["Se", 0.8326, 0.3318, 0.0062], ["Se", 0.8334, 0.3313, 0.1305], ["W", 0.333, 0.0004, 0.0696], ["Se", 0.9994, 0.6658, 0.006], ["Se", 0.0007, 0.6668, 0.1305], ["W", 0.1669, 0.1664, 0.069], ["Se", 0.8332, 0.8328, 0.0066], ["Se", 0.8336, 0.8332, 0.1317], ["W", 0.3318, 0.4987, 0.0691], ["Se", 0.0, 0.1657, 0.0062], ["Se", 0.0006, 0.167, 0.1315], ["W", 0.4999, 0.8333, 0.0695], ["Se", 0.1665, 0.4989, 0.0064], ["Se", 0.1654, 0.4995, 0.1309], ["W", 0.4992, 0.3325, 0.0689], ["Se", 0.1671, 0.9999, 0.0066], ["Se", 0.1663, 0.0002, 0.1318], ["W", 0.6675, 0.6667, 0.0693], ["Se", 0.333, 0.333, 0.0064], ["Se", 0.3333, 0.3336, 0.1313], ["W", 0.8336, 0.9996, 0.069], ["Se", 0.4998, 0.6661, 0.0077], ["Se", 0.4988, 0.6653, 0.1316], ["W", 0.666, 0.1649, 0.069], ["Se", 0.3339, 0.8355, 0.0075], ["Se", 0.3319, 0.832, 0.1315], ["W", 0.8327, 0.4989, 0.0686], ["Se", 0.4996, 0.1657, 0.0067], ["Se", 0.5002, 0.1669, 0.1319], ["W", 0.0001, 0.8336, 0.0688], ["Se", 0.6664, 0.4996, 0.0066], ["Se", 0.6662, 0.4994, 0.1309], ["W", 0.9997, 0.3322, 0.0684], ["Se", 0.6662, 0.9985, 0.0065], ["Se", 0.6661, 0.9984, 0.1314], ["O", 0.4203, 0.6875, 0.5551], ["O", 0.9148, 0.1215, 0.676], ["In", 0.0798, 0.9411, 0.4668], ["O", 0.066, 0.341, 0.607], ["O", 0.3189, 0.5638, 0.8244], ["O", 0.5563, 0.2578, 0.5597], ["In", 0.1974, 0.5535, 0.7362], ["O", 0.9321, 0.946, 0.4127], ["O", 0.6625, 0.7206, 0.686], ["In", 0.8944, 0.2958, 0.6578], ["O", 0.0955, 0.149, 0.3246], ["In", 0.5527, 0.9254, 0.4136], ["O", 0.5107, 0.4256, 0.8474], ["In", 0.8248, 0.3242, 0.2532], ["O", 0.2819, 0.1891, 0.6064], ["In", 0.2076, 0.965, 0.5931], ["In", 0.5281, 0.2616, 0.8254], ["O", 0.8631, 0.4554, 0.6363], ["In", 0.4495, 0.2215, 0.2955], ["O", 0.7314, 0.1258, 0.6122], ["O", 0.0738, 0.7502, 0.4564], ["In", 0.2367, 0.272, 0.3888], ["O", 0.2885, 0.4664, 0.2174], ["O", 0.4858, 0.0414, 0.7552], ["O", 0.7198, 0.9464, 0.4605], ["In", 0.1707, 0.5785, 0.8635], ["O", 0.171, 0.6029, 0.2811], ["O", 0.1954, 0.7723, 0.8608], ["O", 0.8792, 0.781, 0.8216], ["O", 0.3896, 0.8057, 0.3583], ["O", 0.3474, 0.7585, 0.7509], ["In", 0.3633, 0.2474, 0.5325], ["O", 0.7402, 0.6047, 0.2934], ["O", 0.7259, 0.094, 0.2527], ["O", 0.2851, 0.3804, 0.5273], ["O", 0.6396, 0.6868, 0.8971], ["In", 0.8761, 0.0938, 0.3058], ["In", 0.3594, 0.6074, 0.376], ["O", 0.7058, 0.26, 0.8247], ["In", 0.5341, 0.0786, 0.5917], ["O", 0.0522, 0.7754, 0.3489], ["In", 0.2224, 0.0975, 0.7894], ["In", 0.0361, 0.6493, 0.6441], ["In", 0.5004, 0.7288, 0.8593], ["In", 0.03, 0.734, 0.8158], ["O", 0.3651, 0.9241, 0.444], ["O", 0.715, 0.6684, 0.3859], ["In", 0.5154, 0.726, 0.7322], ["In", 0.5124, 0.9552, 0.3002], ["O", 0.6697, 0.9496, 0.3453], ["O", 0.9823, 0.1154, 0.5483], ["O", 0.179, 0.2482, 0.8059], ["O", 0.5867, 0.0358, 0.5206], ["O", 0.8727, 0.9102, 0.2977], ["O", 0.2032, 0.0597, 0.4046], ["In", 0.7521, 0.7801, 0.4525], ["O", 0.346, 0.9004, 0.5763], ["O", 0.8163, 0.4819, 0.221], ["In", 0.7215, 0.5784, 0.6951], ["In", 0.0634, 0.4345, 0.3359], ["O", 0.0252, 0.7318, 0.5748], ["In", 0.3983, 0.8389, 0.512], ["O", 0.179, 0.2133, 0.6945], ["O", 0.4025, 0.0402, 0.332], ["O", 0.5344, 0.9194, 0.841], ["In", 0.7395, 0.2859, 0.3663], ["In", 0.0696, 0.3158, 0.5165], ["O", 0.4841, 0.6444, 0.3115], ["In", 0.3656, 0.4181, 0.7968], ["O", 0.4356, 0.2948, 0.3672], ["O", 0.097, 0.2457, 0.4445], ["O", 0.0225, 0.9488, 0.6281], ["O", 0.323, 0.2234, 0.2454], ["O", 0.4629, 0.8463, 0.236], ["O", 0.5081, 0.8275, 0.6585], ["In", 0.3686, 0.3464, 0.6697], ["O", 0.9901, 0.2911, 0.2693], ["In", 0.2394, 0.5336, 0.5965], ["In", 0.6749, 0.2549, 0.4898], ["O", 0.0159, 0.3709, 0.7289], ["O", 0.3944, 0.5018, 0.6233], ["In", 0.4169, 0.5639, 0.4935], ["In", 0.6747, 0.0793, 0.7887], ["O", 0.6118, 0.5936, 0.4856], ["In", 0.0428, 0.9534, 0.3463], ["O", 0.3463, 0.6755, 0.9148], ["In", 0.5704, 0.4586, 0.4216], ["In", 0.8539, 0.4137, 0.7763], ["In", 0.6866, 0.7542, 0.3187], ["O", 0.8889, 0.2248, 0.367], ["O", 0.2251, 0.0419, 0.5198], ["O", 0.7322, 0.8764, 0.59], ["O", 0.7175, 0.6196, 0.6056], ["O", 0.714, 0.4876, 0.7651], ["O", 0.7479, 0.2538, 0.7213], ["O", 0.2354, 0.4139, 0.335], ["In", 0.2064, 0.3062, 0.2656], ["In", 0.2058, 0.7702, 0.3965], ["O", 0.1897, 0.8606, 0.6628], ["In", 0.4084, 0.1127, 0.4096], ["In", 0.816, 0.9054, 0.7899], ["O", 0.6149, 0.1419, 0.4183], ["In", 0.7216, 0.9663, 0.662], ["O", 0.1322, 0.5288, 0.5273], ["O", 0.6158, 0.7127, 0.7987], ["O", 0.4471, 0.0808, 0.6578], ["O", 0.001, 0.4384, 0.8992], ["In", 0.0555, 0.8992, 0.7029], ["O", 0.86, 0.5501, 0.853], ["In", 0.8757, 0.8034, 0.5805], ["O", 0.3532, 0.0871, 0.844], ["In", 0.3739, 0.888, 0.6896], ["O", 0.1601, 0.5689, 0.3955], ["O", 0.1768, 0.8994, 0.7697], ["In", 0.0262, 0.1972, 0.7482], ["O", 0.7453, 0.4453, 0.4066], ["O", 0.0095, 0.0002, 0.7548], ["O", 0.4881, 0.2719, 0.4668], ["O", 0.3872, 0.4698, 0.4209], ["In", 0.3622, 0.6462, 0.2513], ["O", 0.6815, 0.9325, 0.7399], ["O", 0.3666, 0.5091, 0.728], ["In", 0.0768, 0.1603, 0.6216], ["O", 0.0562, 0.5704, 0.7891], ["In", 0.7019, 0.5966, 0.8343], ["In", 0.7076, 0.4388, 0.5892], ["O", 0.8991, 0.8301, 0.5057], ["O", 0.8034, 0.4519, 0.5198], ["O", 0.4393, 0.732, 0.4516], ["In", 0.3555, 0.9111, 0.8142], ["O", 0.5742, 0.3879, 0.664], ["O", 0.4153, 0.2611, 0.7564], ["O", 0.8938, 0.4515, 0.3233], ["In", 0.8572, 0.6042, 0.3541], ["O", 0.8557, 0.2265, 0.4895], ["In", 0.002, 0.6042, 0.5117], ["O", 0.9306, 0.691, 0.7001], ["O", 0.6436, 0.2467, 0.2958], ["In", 0.7752, 0.0466, 0.54], ["O", 0.193, 0.6145, 0.66], ["In", 0.8966, 0.1153, 0.4294], ["In", 0.5615, 0.688, 0.6123], ["O", 0.8673, 0.1061, 0.8052], ["In", 0.5545, 0.2262, 0.7111], ["H", 0.9041, 0.5476, 0.2085], ["H", 0.1612, 0.68, 0.2888], ["H", 0.7094, 0.0432, 0.2218], ["H", 0.7622, 0.5756, 0.262], ["H", 0.3477, 0.7551, 0.9278], ["H", 0.8809, 0.5012, 0.8782], ["H", 0.5999, 0.6279, 0.9256], ["H", 0.9701, 0.3478, 0.8875]]}, "structure_after_r2scan": {"lattice_angstrom": [[11.424, 0.0, 0.0], [-5.712, 9.894, 0.0], [0.0, 0.0, 26.624]], "sites_fractional": [["W", 0.1452, 0.6626, 0.0687], ["Se", 0.8124, 0.3291, 0.0066], ["Se", 0.8107, 0.3277, 0.1315], ["W", 0.3125, 0.9974, 0.0694], ["Se", 0.9791, 0.6633, 0.0057], ["Se", 0.98, 0.665, 0.1308], ["W", 0.1472, 0.1634, 0.069], ["Se", 0.8124, 0.8301, 0.0067], ["Se", 0.8145, 0.831, 0.1323], ["W", 0.3117, 0.4953, 0.0696], ["Se", 0.9797, 0.1637, 0.0066], ["Se", 0.9807, 0.1637, 0.1321], ["W", 0.4796, 0.8298, 0.0697], ["Se", 0.1457, 0.4954, 0.0065], ["Se", 0.1458, 0.4972, 0.1321], ["W", 0.4791, 0.3297, 0.0694], ["Se", 0.147, 0.9975, 0.006], ["Se", 0.1461, 0.997, 0.1321], ["W", 0.6473, 0.6633, 0.0702], ["Se", 0.3133, 0.3303, 0.0062], ["Se", 0.3127, 0.3297, 0.132], ["W", 0.8131, 0.9968, 0.0694], ["Se", 0.4804, 0.6624, 0.0081], ["Se", 0.4785, 0.6623, 0.1322], ["W", 0.6449, 0.1615, 0.0691], ["Se", 0.3134, 0.8315, 0.0073], ["Se", 0.3117, 0.8292, 0.1319], ["W", 0.8132, 0.497, 0.0692], ["Se", 0.4793, 0.1635, 0.0064], ["Se", 0.4789, 0.163, 0.1323], ["W", 0.9804, 0.8313, 0.0686], ["Se", 0.6462, 0.4968, 0.0068], ["Se", 0.6469, 0.4959, 0.1325], ["W", 0.9795, 0.3302, 0.0694], ["Se", 0.6458, 0.9954, 0.0064], ["Se", 0.6457, 0.9957, 0.1319], ["O", 0.4246, 0.688, 0.5549], ["O", 0.92, 0.1203, 0.6758], ["In", 0.0825, 0.9413, 0.4658], ["O", 0.0713, 0.3408, 0.6076], ["O", 0.3168, 0.562, 0.8224], ["O", 0.5621, 0.2598, 0.5589], ["In", 0.2017, 0.5527, 0.7364], ["O", 0.9345, 0.9451, 0.4123], ["O", 0.6666, 0.723, 0.6854], ["In", 0.9007, 0.2971, 0.6589], ["O", 0.0935, 0.1487, 0.3275], ["In", 0.5571, 0.9274, 0.4131], ["O", 0.5114, 0.4247, 0.8485], ["In", 0.8366, 0.3344, 0.2506], ["O", 0.2866, 0.1899, 0.6055], ["In", 0.2099, 0.9636, 0.5917], ["In", 0.5248, 0.2574, 0.829], ["O", 0.869, 0.4572, 0.6373], ["In", 0.4553, 0.2271, 0.293], ["O", 0.7372, 0.1282, 0.6127], ["O", 0.0799, 0.7511, 0.4576], ["In", 0.2407, 0.2713, 0.3884], ["O", 0.2925, 0.4601, 0.2184], ["O", 0.4893, 0.0412, 0.7551], ["O", 0.724, 0.9477, 0.4606], ["In", 0.1681, 0.5749, 0.863], ["O", 0.1775, 0.603, 0.2822], ["O", 0.1925, 0.7677, 0.8578], ["O", 0.8801, 0.7799, 0.8226], ["O", 0.3903, 0.8048, 0.3577], ["O", 0.3504, 0.758, 0.75], ["In", 0.368, 0.2481, 0.5318], ["O", 0.7565, 0.6138, 0.2916], ["O", 0.7233, 0.1007, 0.2557], ["O", 0.2888, 0.3807, 0.527], ["O", 0.6397, 0.6876, 0.8964], ["In", 0.8773, 0.0938, 0.3054], ["In", 0.3634, 0.6071, 0.375], ["O", 0.7017, 0.2561, 0.8253], ["In", 0.5399, 0.0815, 0.5914], ["O", 0.0572, 0.7767, 0.3502], ["In", 0.2255, 0.0972, 0.789], ["In", 0.041, 0.6518, 0.6455], ["In", 0.4984, 0.7262, 0.8595], ["In", 0.03, 0.7337, 0.8121], ["O", 0.3711, 0.9259, 0.4438], ["O", 0.7183, 0.6664, 0.3854], ["In", 0.5186, 0.7263, 0.7318], ["In", 0.5151, 0.9467, 0.2992], ["O", 0.6734, 0.9448, 0.3458], ["O", 0.9865, 0.1155, 0.5478], ["O", 0.1826, 0.2477, 0.8056], ["O", 0.5918, 0.0371, 0.5205], ["O", 0.8771, 0.9122, 0.2963], ["O", 0.2084, 0.0574, 0.4036], ["In", 0.7546, 0.7804, 0.4519], ["O", 0.3513, 0.9034, 0.5756], ["O", 0.91, 0.5201, 0.2193], ["In", 0.7258, 0.5809, 0.6949], ["In", 0.0663, 0.4313, 0.3376], ["O", 0.0302, 0.7327, 0.5754], ["In", 0.4052, 0.8413, 0.5119], ["O", 0.184, 0.1999, 0.6952], ["O", 0.435, 0.057, 0.3317], ["O", 0.5347, 0.9169, 0.8402], ["In", 0.7348, 0.284, 0.3619], ["In", 0.074, 0.3157, 0.516], ["O", 0.49, 0.6441, 0.3114], ["In", 0.3693, 0.4184, 0.7967], ["O", 0.4392, 0.295, 0.3662], ["O", 0.1002, 0.2446, 0.4442], ["O", 0.0257, 0.9494, 0.6266], ["O", 0.3067, 0.2036, 0.2485], ["O", 0.4717, 0.8402, 0.2352], ["O", 0.5116, 0.8287, 0.6578], ["In", 0.3716, 0.3446, 0.6697], ["O", 0.995, 0.2892, 0.2693], ["In", 0.2437, 0.5336, 0.5966], ["In", 0.6824, 0.26, 0.488], ["O", 0.028, 0.3682, 0.727], ["O", 0.3984, 0.501, 0.6233], ["In", 0.4199, 0.5645, 0.493], ["In", 0.677, 0.0785, 0.7891], ["O", 0.6149, 0.5939, 0.4852], ["In", 0.045, 0.9531, 0.3456], ["O", 0.3419, 0.6741, 0.9134], ["In", 0.5731, 0.4591, 0.4205], ["In", 0.85, 0.4144, 0.7795], ["In", 0.6925, 0.7552, 0.3182], ["O", 0.8866, 0.2235, 0.3664], ["O", 0.2271, 0.0426, 0.5191], ["O", 0.7358, 0.8767, 0.5893], ["O", 0.7208, 0.6191, 0.6056], ["O", 0.7155, 0.4918, 0.765], ["O", 0.755, 0.2581, 0.7229], ["O", 0.2398, 0.4139, 0.3351], ["In", 0.201, 0.3002, 0.266], ["In", 0.209, 0.7685, 0.3978], ["O", 0.1949, 0.8637, 0.6621], ["In", 0.4146, 0.1144, 0.4089], ["In", 0.8158, 0.903, 0.7906], ["O", 0.6217, 0.1448, 0.4179], ["In", 0.7258, 0.9664, 0.6617], ["O", 0.1375, 0.5287, 0.5274], ["O", 0.6149, 0.7097, 0.7985], ["O", 0.4552, 0.084, 0.6581], ["O", 0.9941, 0.4269, 0.8928], ["In", 0.0626, 0.9074, 0.7014], ["O", 0.8584, 0.545, 0.8519], ["In", 0.8784, 0.8026, 0.5797], ["O", 0.3505, 0.0812, 0.8445], ["In", 0.3784, 0.8899, 0.6892], ["O", 0.1652, 0.568, 0.3969], ["O", 0.1816, 0.9007, 0.7678], ["In", 0.0292, 0.1934, 0.7483], ["O", 0.7459, 0.4414, 0.4065], ["O", 0.0086, 0.9962, 0.7559], ["O", 0.4913, 0.2726, 0.4663], ["O", 0.3903, 0.4699, 0.4209], ["In", 0.3666, 0.6406, 0.2502], ["O", 0.6845, 0.9329, 0.7397], ["O", 0.3719, 0.5074, 0.7272], ["In", 0.0814, 0.1602, 0.621], ["O", 0.0532, 0.5693, 0.7852], ["In", 0.7023, 0.5959, 0.8354], ["In", 0.7123, 0.4381, 0.59], ["O", 0.9021, 0.8283, 0.505], ["O", 0.81, 0.453, 0.5208], ["O", 0.4452, 0.7344, 0.4514], ["In", 0.3561, 0.9085, 0.8133], ["O", 0.5786, 0.3885, 0.6646], ["O", 0.4202, 0.261, 0.758], ["O", 0.9012, 0.4534, 0.3245], ["In", 0.8627, 0.6032, 0.3547], ["O", 0.861, 0.2286, 0.4895], ["In", 0.0082, 0.6055, 0.5126], ["O", 0.9348, 0.6975, 0.7], ["O", 0.6566, 0.2843, 0.29], ["In", 0.7797, 0.0483, 0.5396], ["O", 0.198, 0.6159, 0.6599], ["In", 0.8992, 0.1163, 0.4285], ["In", 0.5648, 0.6882, 0.6118], ["O", 0.8689, 0.1044, 0.8058], ["In", 0.5595, 0.2279, 0.7125], ["H", 0.9994, 0.5723, 0.2339], ["H", 0.1769, 0.6838, 0.2925], ["H", 0.7049, 0.0504, 0.2244], ["H", 0.7956, 0.6078, 0.2601], ["H", 0.3432, 0.7541, 0.9264], ["H", 0.8783, 0.496, 0.8775], ["H", 0.6069, 0.636, 0.927], ["H", 0.9741, 0.3362, 0.885]]}, "definitions": "The barrier for holes is the channel's valence edge less the insulator's, and that for electrons is the insulator's conduction edge less the channel's. By our own rule, the glass's valence edge passes over one filled level for every 20 anions, which in oxides usually puts it 0.2 to 0.7 eV under the highest, and with nitrogen can put it further. Its conduction edge passes over up to as many empty levels that are spread over fewer than ten atoms.", "run_times": ["r²SCAN and HSE06 on the channel in our DFT code, 2 runs (3 to 12 atoms): 24 to 45 s each on 16 vCPUs (AMD EPYC, Intel Xeon).", "melt, quench and vibrations of the glass with PET-MAD, 6 runs (115 atoms): 1,498 to 3,510 s each on 4 vCPUs (AMD EPYC, Intel Xeon).", "r²SCAN relaxation of the glass in our DFT code, 6 runs (115 atoms): 99 to 531 s each on 16 vCPUs (AMD EPYC, Intel Xeon).", "levels of the glass in our DFT code, once with HSE06 and twice with dielectric-dependent PBE0, 6 runs (115 atoms): 359 to 813 s each on 16 vCPUs (AMD EPYC, Intel Xeon).", "melt and quench of the film with PET-MAD, 16 runs (152 atoms): 2,346 to 2,869 s each on 4 vCPUs (AMD EPYC).", "relaxation of the sheet on the film with PET-MAD and D3, 16 runs (188 atoms): 472 to 1,259 s each on 4 vCPUs (AMD EPYC).", "r²SCAN+rVV10 relaxation of the stack in our DFT code, 16 runs (188 atoms): 84 to 374 s each on 16 vCPUs (AMD EPYC, Intel Xeon)."]}